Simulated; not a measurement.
{"formula": "SrGa2O4", "space_group": "P2_1/c", "property": "point defect", "of": {"defect": "interstitial Ga"}, "method": {"name": "DD-RSH-CAM supercell at one k-point, with the atoms held where r²SCAN left them after a search in PBEsol, and corrected for its size", "program": "VASP 6.6.1, with our DFT code for the band gap and the permittivities, and pydefect 0.10.1 for the correction", "known_error": "This sort of defect wasn't checked systematically, but donors' levels deeper than 0.1 eV were 0.4 eV from measured ones on average, and anion vacancies' 0.2 eV."}, "notes": ["Charges from +3 to +1 were calculated, in a supercell of 112 atoms whose images lie 12.3 Å apart. There, at one mean-value k-point, away from Γ, VASP relaxed eight defect structures with PBEsol, and then, with r²SCAN, the best at each charge that the defect held. A relaxation stops, often at its first step in the second functional, once it is predicted to gain under 4 meV more in the first or 8 meV in the second, and that gain is counted. One that runs out of steps may have up to 50 meV left. The size correction (after Kumagai and Oba) uses a static permittivity of 8.4 to 11.0 by axis.", "Only its likeliest places were calculated, so a lower one may have been missed. Only the nearest neighbours are listed, so longer bonds may be left out.", "In our tests on nine oxides of Zn, Cd or main-group metals, DD-RSH-CAM's gap was always wider than the measured one, by 0.7 eV on average. So this gap may be too wide, and levels may lie nearer one edge or both than is given.", "The remaining notes are on the crystal's structure and ground state.", "The gap in r²SCAN is typically 20 to 30% too narrow, by our tests."], "caution": "Some of these results are doubtful; see the notes after them.", "structure": {"cell": {"a": 8.387, "b": 8.99, "c": 10.687, "beta": 93.98}, "sites": [["Sr", "4e", 0.0041, 0.2119, 0.3692], ["Sr", "4e", 0.4639, 0.7374, 0.151], ["Ga", "4e", 0.1777, 0.0559, 0.1402], ["Ga", "4e", 0.2201, 0.5645, 0.3697], ["Ga", "4e", 0.2945, 0.1078, 0.6206], ["Ga", "4e", 0.3043, 0.5948, 0.8901], ["O", "4e", 0.0212, 0.0114, 0.8203], ["O", "4e", 0.1524, 0.2439, 0.076], ["O", "4e", 0.2173, 0.5647, 0.0419], ["O", "4e", 0.2261, 0.7495, 0.2926], ["O", "4e", 0.2594, 0.5859, 0.5395], ["O", "4e", 0.2829, 0.0792, 0.2983], ["O", "4e", 0.3516, 0.0585, 0.7859], ["O", "4e", 0.4903, 0.161, 0.5669]], "relaxed_in": "r²SCAN", "starting_structure": "a calculated one from the Materials Project"}, "values": {"host_band_gap_eV": 6.94, "stable_charges": null, "transition_levels": [{"charges": "+3/+1", "above_valence_band_eV": 4.54, "below_conduction_band_eV": 2.39}, {"charges": "+1/0", "above_valence_band_eV": null, "below_conduction_band_eV": null}]}, "ground_state": {"method": "r²SCAN", "program": "our DFT code", "energy_above_hull_meV_per_atom": 0, "magnetic_order": "none"}, "notes_on_the_results": {"notes": ["VASP then ran DD-RSH-CAM on three of the defect's structures and on the perfect cell, with the atoms held. Those are the states that were stable in r²SCAN or might become so, and the hybrid hasn't tested any other charge. The valence-band top is the perfect cell's highest level, moved by r²SCAN's step from its k-point to the true top, and the gap of 6.9 eV is DD-RSH-CAM's by our DFT code. DD-RSH-CAM's share of exact exchange falls from 100% at short range to 32% at long range, which is the inverse of the crystal's electronic permittivity, and is half way between at 0.4 Å.", "The study in r²SCAN has these doubts. No charge more negative than +1 was calculated. The defect may rearrange again to take more carriers, so which of those are stable isn't known. The hybrid ran only on its structures, so a level beside a charge of 0 isn't settled here either.", "As the Fermi level rises through the gap, the defect's charge seems to go from +3 to +1, then 0. (+3/+1) lies 4.54 eV above the valence-band top and 2.39 eV below the conduction-band bottom. It takes more than one electron at once (negative U), and there the charge +2 lies 0.48 eV higher. (+1/0) is shallow: no supercell had that charge, and a hydrogen-like model with a calculated band mass of 0.38 free-electron masses binds it by roughly 0.053 eV. No negative state was found to be stable in the gap.", "Counting from the valence-band top, the study from r²SCAN's energies, in HSE06's gap of 4.9 eV, has (+3/+1) at 2.93 eV; (+1/0) shallow, about 0.053 eV from the conduction-band bottom by a hydrogen-like model. That puts (+3/+1) 2.00 eV below HSE06's conduction-band bottom. Not all of that study's levels are settled.", "At a charge of +3, it has 4 O at 1.86 to 1.90 Å, and 2 O atoms have moved 0.9 to 1.0 Å towards it. At a charge of +1, it has 3 O at 2.13 to 2.54 Å.", "No run was made at a charge of 0, so a deeper state there isn't ruled out. No run was made at a negative charge, since the search stops where PBEsol shows no level of the defect's own for more electrons, so such a state isn't ruled out. No search was made for a distortion that traps its electron on the host's atoms, and one so light is taken to stay free."]}, "run_times": {"this_property": ["Our DFT code, r²SCAN DFPT permittivity and Born charges with their ground state (56 atoms, 12 k-points, further k-points of its own for the field's response): 93 s on 16 vCPUs (AMD EPYC).", "Our DFT code, RPA@r²SCAN dielectric matrix at one q-point with its ground state (56 atoms, 1 k-point, 3,353 empty bands, 100 eV screening cutoff): 3.3 min on 16 vCPUs (AMD EPYC).", "Our DFT code, DD-RSH-CAM single point (56 atoms, 8 k-points): 4.0 min on 32 vCPUs (AMD EPYC).", "Our DFT code, r²SCAN single point (56 atoms, 12 k-points): 14 s on 16 vCPUs (AMD EPYC).", "Our DFT code, HSE06 single point (56 atoms, 8 k-points): 3.0 min on 32 vCPUs (AMD EPYC).", "Our DFT code, r²SCAN single point with band energies (56 atoms, 30 k-points, bands at 4 k-points): 21 s on 16 vCPUs (AMD EPYC).", "Our DFT code, r²SCAN DFPT Γ-point phonons, permittivity and Born charges with their ground state (56 atoms, 12 k-points, further k-points of its own for the field's response): 7.0 min on 16 vCPUs (AMD EPYC).", "pydefect, finite-size charge corrections, 14 runs: 2 to 3 s each on 4 vCPUs (AMD EPYC), summing to 35 s.", "Its runs, timed or not, include those on the perfect crystal, and the semilocal search for the defect's structures."]}}